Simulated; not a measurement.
{"title": "Os dissolved in Ni₂Al₃", "series": ["Guests in Ni₂Al₃, on the Al site", "Guests in Ni₂Al₃, on the Ni site", "Os in intermetallic compounds, on a host atom's site"], "method": "Plane-wave PAW DFT in our DFT code, in a neutral periodic cell of the ideal crystal, of fixed size, at 0 K, with no zero-point energy or spin–orbit coupling. The learned potential PET-MAD-S 1.6 proposed starting structures, and gives none of the values. r²SCAN relaxed them with quicker settings: a 2×2×2 k-mesh, a smearing of 0.2 eV, coarser grids, larger cores for a host's late metals, and plane waves that fade out around 390 eV. r²SCAN's energies are single points at those structures, on a 6×6×6 mesh (interpolated from a coarser one) with that cutoff at 570 eV and a search for lower electronic and magnetic states, and are extrapolated from a smearing of 0.1 eV to none. PBEsol, RPBE and optB86b-vdW gave single points on the coarse mesh, with spin only where r²SCAN has moments and with those structures stretched to each one's own lattice, and take r²SCAN's correction for the mesh.", "definitions": "A solution energy is that of putting one guest atom in the crystal, and is positive where that costs energy. The guest comes from hexagonal close-packed Os. A removed host atom goes to a reservoir at either of two limits. Each is where the host meets that pure element (face-centred cubic Ni; face-centred cubic Al) or, if that comes first, where the other element's vacancies cost nothing. Each method has its own limits, which are named as in r²SCAN. These are outer bounds, which ignore antisites, the host's other compounds and any that the guest would form. A relaxation volume is by how much the defect would swell the crystal at a fixed shape (which the bulk modulus also assumes), from the cell's pressure. The strain energy is roughly what that swelling would take off the solution energy, and hasn't been taken off. A route's highest saddle includes the making of any vacancy, and so is its activation energy in equilibrium, along its easiest direction. Routes and sites that aren't listed aren't compared, and may be lower.", "known_errors": "These solution energies haven't been checked against measurements. In compounds, activation energies were on average 51% off the measured ones, and 9 of 10 were too high. That misses our mark for the values. In tests, a final mesh 1.6 times as dense moved 9 solution energies by 0.03 eV on average (0.9% of their size, and 0.06 eV at most). Cells of twice the size moved 15 solution energies by 0.05 eV on average (1.4% of their size, and 0.19 eV at most). VASP in our DFT code's place moved 9 solution energies by 0.01 eV on average (0.3% of their size, and 0.03 eV at most).", "doubts": ["Some of these results are doubtful; see the notes after them."], "host": {"name": "Ni₂Al₃", "structure": "Ni₂Al₃ type", "space_group": "P-3m1 (164)", "r²SCAN lattice constants, Å": [4.005, 4.005, 4.869], "r²SCAN bulk modulus, GPa": 145, "supercell": "90 sites, at least 11.96 Å from their images", "formation energy, eV per atom": {"r²SCAN": -0.64, "PBEsol": -0.62, "RPBE": -0.6, "optB86b-vdW": -0.62}, "r²SCAN mean Bader charges, e": {"Ni": -2.75, "Al": 1.83}, "r²SCAN chemical potentials, in eV from the pure elements'": {"Ni-rich": {"Ni": 0.0, "Al": -1.07}, "Al-rich": {"Ni": -1.6, "Al": 0.0}}}, "sites": {"on the Ni site": {"solution energy, eV": {"against pure Ni": {"r²SCAN": 0.97, "PBEsol": 1.18, "RPBE": 0.93, "optB86b-vdW": 1.05}, "Ni-rich": {"r²SCAN": 0.97, "PBEsol": 1.18, "RPBE": 0.93, "optB86b-vdW": 1.05}, "Al-rich": {"r²SCAN": -0.62, "PBEsol": -0.38, "RPBE": -0.56, "optB86b-vdW": -0.49}}, "agreement": "r²SCAN, PBEsol, RPBE and optB86b-vdW put its value against pure Ni from 0.93 to 1.18 eV, a spread of 26% of r²SCAN's value.", "in r²SCAN": {"guest's nearest atoms' distances, Å": {"Al": [2.46, 2.46, 2.46, 2.46, 2.49, 2.54, 2.54, 2.54], "Ni": [2.76, 2.76, 2.76]}, "guest's Bader charge, e": -4.71, "guest's Bader volume, Å³": 35.0, "guest's moment, μB": 0.0, "relaxation volume, Å³": 7.5, "those distances in the perfect crystal, Å": {"Al": [2.42, 2.42, 2.42, 2.42, 2.44, 2.52, 2.52, 2.52], "Ni": [2.72, 2.72, 2.72]}, "guest's distance from the site, Å": 0.01, "largest move of a host atom, Å": 0.05, "strain energy of the fixed cell, eV": 0.02, "atoms around the guest (x y z from it, Å)": "Al 0.00 0.00 2.46; Al -2.04 1.18 -0.70; Al 2.04 1.18 -0.70; Al 0.00 -2.36 -0.71; Al 0.00 0.00 -2.49; Al 0.00 2.33 1.01; Al -2.02 -1.16 1.01; Al 2.02 -1.16 1.01; Ni 2.03 -1.17 -1.46; Ni 0.00 2.34 -1.46; Ni -2.03 -1.17 -1.46"}}, "on the Al site": {"solution energy, eV": {"against pure Al": {"r²SCAN": 2.44, "PBEsol": 2.42, "RPBE": 2.26, "optB86b-vdW": 2.38}, "Ni-rich": {"r²SCAN": 1.38, "PBEsol": 1.38, "RPBE": 1.27, "optB86b-vdW": 1.35}, "Al-rich": {"r²SCAN": 2.44, "PBEsol": 2.42, "RPBE": 2.26, "optB86b-vdW": 2.38}}, "agreement": "r²SCAN, PBEsol, RPBE and optB86b-vdW put its value against pure Al from 2.26 to 2.44 eV, a spread of 7% of r²SCAN's value.", "in r²SCAN": {"guest's nearest atoms' distances, Å": {"Ni": [2.45, 2.51, 2.51, 2.51, 2.52], "Al": [2.65, 2.65, 2.65, 2.84, 2.84, 2.84]}, "guest's Bader charge, e": -1.42, "guest's Bader volume, Å³": 24.0, "guest's moment, μB": 0.0, "relaxation volume, Å³": 0.2, "those distances in the perfect crystal, Å": {"Ni": [2.42, 2.44, 2.52, 2.52, 2.52], "Al": [2.73, 2.73, 2.73, 2.88, 2.88, 2.88]}, "guest's distance from the site, Å": 0.02, "largest move of a host atom, Å": 0.07, "strain energy of the fixed cell, eV": 0.0, "atoms around the guest (x y z from it, Å)": "Ni 0.00 0.00 2.45; Ni -1.98 1.14 -1.03; Ni 1.98 1.14 -1.03; Ni 0.00 -2.29 -1.03; Ni 0.00 0.00 -2.52; Al 1.95 1.13 1.40; Al -1.95 1.13 1.40; Al 0.00 -2.25 1.40; Al 0.00 2.30 -1.67; Al -1.99 -1.15 -1.67; Al 1.99 -1.15 -1.67", "each Wyckoff site's energy over the lowest, with the quicker settings, eV": [["1a", 0.77], ["2d", 0.0]]}}}, "compared": {"Ni-rich": {"lowest of these sites": {"r²SCAN": "Ni site", "PBEsol": "Ni site", "RPBE": "Ni site", "optB86b-vdW": "Ni site"}, "each route's highest saddle over the guest on its lowest site, eV": {"by Ni vacancies": {"r²SCAN": 4.88, "PBEsol": 4.86, "RPBE": 4.63, "optB86b-vdW": 4.71}, "by Al vacancies": {"r²SCAN": 3.75, "PBEsol": 3.46, "RPBE": 3.22, "optB86b-vdW": 3.33}}, "lowest of these routes": {"r²SCAN": "by Al vacancies", "PBEsol": "by Al vacancies", "RPBE": "by Al vacancies", "optB86b-vdW": "by Al vacancies"}}, "Al-rich": {"lowest of these sites": {"r²SCAN": "Ni site", "PBEsol": "Ni site", "RPBE": "Ni site", "optB86b-vdW": "Ni site"}, "each route's highest saddle over the guest on its lowest site, eV": {"by Ni vacancies": {"r²SCAN": 3.29, "PBEsol": 3.3, "RPBE": 3.14, "optB86b-vdW": 3.17}, "by Al vacancies": {"r²SCAN": 7.48, "PBEsol": 7.08, "RPBE": 6.7, "optB86b-vdW": 6.93}}, "lowest of these routes": {"r²SCAN": "by Ni vacancies", "PBEsol": "by Ni vacancies", "RPBE": "by Ni vacancies", "optB86b-vdW": "by Ni vacancies"}}}, "notes_on_the_results": {"doubts": ["The route by Al vacancies has doubts, which its own record lists."]}, "run_times": ["r²SCAN relaxation of the perfect supercell, in our DFT code (90 atoms): 26 s on 16 vCPUs (AMD EPYC).", "r²SCAN single points at the full cutoff, on the fine mesh with a search for lower electronic states, and on the coarse mesh, in our DFT code, 3 runs (90 atoms): 26 to 30 s each on one H100.", "single points in PBEsol, RPBE, optB86b-vdW, in our DFT code, 3 runs (90 atoms): 10 to 12 s each on one H100.", "relaxations of a reference crystal or molecule in each functional, in our DFT code, 8 runs (1 to 5 atoms): 6 to 53 s each on 8 vCPUs (AMD EPYC, AMD EPYC 9755).", "a search for single sites' forms with the learned potential PET-MAD-S 1.6, which only proposes structures, 2 runs (90 atoms): 57 to 79 s each on 4 vCPUs (Intel Xeon).", "r²SCAN relaxations of one site, in our DFT code, 2 runs (90 atoms): 78 to 266 s each on 8 vCPUs (AMD EPYC 9755)."]}